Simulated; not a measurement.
{"step": "I2* → 2 I*", "face": "δ-Ni₂Si(100)", "about": "Part of a network of reactions for the thermal atomic layer deposition of Ni2Si on itself. The slab was cut from the crystal at rev-vdW-DF2's lattice (a = 5.016, b = 3.715, c = 7.040 Å), and is 6.9 Å thick, with its lowest 44% of atoms held and Ni outermost. In rev-vdW-DF2 it had the lowest surface energy, by only 1 to 3%, of 57 endings of 9 low-index faces that aren't polar, each in its smallest cell, at chemical potentials midway between those of the film's equilibria with its two neighbouring solids. In rev-vdW-DF2's tests of this slab with Cl, CO and an adatom, a finer k-mesh than the energies' moved an energy of adsorption by up to 0.007 eV (0.5%), a wider cell (where the site was the same) by 0.009 eV (0.7%), and more held layers by 0.07 eV (5.0%), where the percentages are of those energies' mean size. The film is taken to be this form of the crystal, though it may grow in another, or be amorphous.", "method": "Plane-wave PAW DFT in our DFT code. rev-vdW-DF2 made the structures and vibrations, from starts that learned potentials proposed, and r²SCAN+rVV10, optB88-vdW and RPBE are single points on those structures. optB88-vdW is close kin to rev-vdW-DF2, so their agreement shows little, and RPBE has no dispersion, so it binds large fragments too weakly. A star marks what is adsorbed. Each fragment is alone in its cell on a clean face, where a film that grows is crowded and rough. Energies are electronic, with no zero-point energy unless they say so. The slab is Ni48Si24, with its lowest 32 atoms held, in a cell of 1.05 nm² by 25 Å, with a dipole correction. Its k-mesh is 2×2 shifted for structures and 3×3 for energies, which are extrapolated from a Gaussian smearing of 0.2 eV. Each energy had a search for lower electronic states. rev-vdW-DF2's also tested for a magnet, and the other methods have spin only where it found one. Wavenumbers are with the slab held still, so by the reduced mass the stretch of a bond to one of its atoms is too low, by up to about half where that atom is much the lighter. Reactants and products are each at their lowest found, and apart, from runs that aren't among those timed here. Free molecules and solids were relaxed in rev-vdW-DF2 too, in cells and meshes of their own, and each method has one cutoff for them and the slab. Atoms count as bonded within 1.22 times the sum of their covalent radii plus 0.1 Å, and hollows of different stacking aren't told apart.", "search": "The learned potential PET-MAD began 18 scans and 40 guesses with the bonds half made, and refined the lowest, which it also tried at 24 other places. Another learned potential climbed from 32 copies of the lowest tops. DFT tried 4 of the lowest paths, and a lower one may exist. Moves between sites and conformers are taken to be faster than the step. One calculator jumped between all these structures, which is the likely cause of any warning on its trajectory's energy.", "known_errors": ["Against 15 barriers of small molecules on Ru, Rh, Ir and NiAl, derived from measurements (three are those of functionals that match molecular beams, one of them RPBE), the mean absolute error was 0.41 eV (46% of the mean size) in rev-vdW-DF2, 0.50 (55%) in r²SCAN+rVV10, 0.35 (39%) in optB88-vdW and 0.16 (18%) in RPBE. On average rev-vdW-DF2 put the 7 from the gas 0.56 eV (77%) too low, the 5 splittings on the surface 0.29 eV (31%) too low and the 3 recombinations 0.28 eV (22%) too high. In rev-vdW-DF2, 29 differences between them of over 0.2 eV (0.87 on average) were 58% off, and 86% had the right sign. So rev-vdW-DF2 missed our pass mark (0.2 eV and 25%, with differences under 50% off and 85% right in sign). RPBE met it. Trends between faces are barely tested. No measured case had a halogen, a precursor or a large ligand, or was on Mo or a silicide.", "A random 162 steps were searched again on PET-MAD alone, about three times as hard and from another seed. In rev-vdW-DF2 its top was over 0.1 eV lower (about 14% of a typical barrier) in 24, and that much higher in 11. Only 10 of the lower ones were converged saddles that lead to the products, and those were at most 0.5 eV lower.", "As a test of the program alone, VASP made r²SCAN+rVV10 single points on the same structures for 1099 steps of smaller fragments without spin. Its barriers differed from our DFT code's by a mean 0.004 eV (0.6% of their mean size), and by at most 0.03."], "outcome": "The top is a saddle that was converged on DFT's forces, with a negative curvature along its mode. DFT relaxations from its two sides gave the structures before and after it. Those could stop at 0.05 eV/Å, so either may be a shelf and no true minimum. The saddle's mode hardly changes the reacting I–I distance, so it's mainly another motion, such as a turn, a slide or an approach to the slab.", "top_above_the_free_molecule_eV": {"rev-vdW-DF2": -1.4, "r²SCAN+rVV10": -1.51, "optB88-vdW": -1.4, "RPBE": -0.9, "range": "0.61 eV, 47% of their mean size (0.11 eV without RPBE)", "signs": "agree"}, "rates": {"about": "By transition-state theory, at kT/h over the highest in free energy of the top and the two sides, with no tunnelling, diffusion or count of equivalent paths. Where two fragments meet, a constant is per site, and is to be multiplied by both coverages. The adsorbate's atoms vibrate harmonically on a rigid slab, with imaginary modes and those under 50 cm⁻¹ raised to that, which understates the entropy of what is loosely bound.", "°C": [200, 300, 400], "backward": {"rev-vdW-DF2_zero_point_change_to_the_top_eV": -0.01, "rev-vdW-DF2_prefactor_over_the_top_at_300_°C_per_s": "3.7e+12", "log10_rate_constant_per_s": {"rev-vdW-DF2": [-15.0, -10.1, -6.8], "r²SCAN+rVV10": [-18.0, -12.6, -8.9], "optB88-vdW": [-14.3, -9.6, -6.3], "RPBE": [-10.6, -6.5, -3.7], "range": [7.4, 6.1, 5.2], "range_without_RPBE": [3.7, 3.0, 2.6]}}}, "in_rev-vdW-DF2": {"apart": {"I*": "I to 2 Ni"}, "along_the_path": {"before": {"eV_against_the_top_on_the_structures_mesh": 0.0, "parting_I1–I2_Å": 2.96, "bonded": "I to 2 Ni and 1 Si"}, "top": {"eV_against_the_top_on_the_structures_mesh": 0.0, "parting_I1–I2_Å": 2.97, "bonded": "I to 2 Ni"}, "after": {"eV_against_the_top_on_the_structures_mesh": -2.13, "parting_I1–I2_Å": 4.12, "bonded": "I to 2 Ni (×2)"}}, "at_the_top": {"bonds_to_the_slab_Å": {"I2–Ni(s)": [2.5, 2.83]}, "own_bonds_Å": {"I1–I2": 2.97}, "bader_charge_e": -0.26, "bader_charges_e": {"I1": -0.23, "I2": -0.03}, "work_function_eV": {"clean": 4.95, "with_it": 5.89}, "d_band_centre_of_the_bonded_atoms_when_clean_eV": -1.48, "largest_move_of_a_slab_atom_Å": 0.17, "wavenumbers_cm-1": "13i 8 11 37 98 132", "structure_Å": "I1 0.00 0.00 4.66; I2 0.67 1.25 2.06; Ni(s) 1.19 2.19 -0.55; Ni(s) -0.55 0.37 0.07"}}, "notes": ["I2* has no energy, as it relaxed to 2 I*.", "No barrier was sought between the gas and its adsorbed state."], "run_times": ["a search for a fragment's poses with the learned potential PET-MAD (74 atoms): 162 s on 16 vCPUs (Intel Xeon).", "a search for a step's saddles with the learned potential PET-MAD (74 atoms): 1,120 s on 16 vCPUs (AMD EPYC).", "rev-vdW-DF2 search for a saddle and its ends in our DFT code, with the learned potential PET-MAD choosing the steps, 2 runs (74 atoms): 811 to 3,575 s each on 16 vCPUs (AMD EPYC).", "rev-vdW-DF2 relaxation of a slab in our DFT code (72 atoms): 23 s on 16 vCPUs (AMD EPYC).", "rev-vdW-DF2 single point on a slab in our DFT code, with a search for lower electronic states, 3 runs (72 to 74 atoms): 17 to 258 s each on 16 vCPUs (AMD EPYC).", "r²SCAN+rVV10 single point on a slab in our DFT code, with a search for lower electronic states, 2 runs (72 to 74 atoms): 100 to 587 s each on 16 vCPUs (AMD EPYC, Intel Xeon).", "optB88-vdW single point on a slab in our DFT code, with a search for lower electronic states, 2 runs (72 to 74 atoms): 37 to 50 s each on 16 vCPUs (AMD EPYC).", "RPBE single point on a slab in our DFT code, with a search for lower electronic states, 2 runs (72 to 74 atoms): 30 to 199 s each on 16 vCPUs (AMD EPYC, Intel Xeon).", "searches for saddles and their ends with a learned potential, and not DFT (74 atoms): 9 s on one shared H100.", "rev-vdW-DF2 force constants of an adsorbate by finite differences in our DFT code (74 atoms): 265 s on 16 vCPUs (AMD EPYC)."]}